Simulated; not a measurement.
{"material": "amorphous SiO₂/largely crystalline HfO₂ with an oxide layer of 50% Nb and 50% Ti", "family": "dipole layers between amorphous silica and largely crystalline hafnia", "design": {"dopant": "Nb", "codopant": "Ti", "share": 50}, "added_cations_1e14_per_cm2": {"Nb": 3.63, "Ti": 3.63}, "method": "Learned potentials made this structure. NEP89 quenched the two films, and PET-MAD relaxed them, and then, with every mass set to 25 u, melted the middle of the stack at 5000 K, held it at 3200 K for 4.5 ps, cooled it to 1400 K in 9 ps and then to 100 K, and relaxed it. r²SCAN at 500 eV (PAW, Γ point, dipole correction) then relaxed it for up to 12 steps, towards 0.12 eV/Å. Atoms tagged 0 stayed where the potentials put them, and those tagged 2 moved as one body. The undoped stacks' and crystalline oxides' values were calculated beforehand in the DFT code, with the same PAW files. A threshold shift is the vacuum step of a blank, which is the same stack with a layer of HfO₂, less this stack's.", "check_against_measurements": "This method missed its check: for six elements, differences between mean shifts were 0.32 V off, where 0.25 was allowed and predicting no change gives 0.44. That supports a large change's direction, and not its size. The other quantities are unchecked. No measured shift was compared for Nb. Measured with Ti alone, in other stacks: about +0.25 V for 1 nm of its oxide (Maeng et al., Applied Physics Letters 96, 082905, 2010).", "limits": "There is no silicon channel, gate metal or fixed charge, and the layer was put at the interface by hand. The potentials have no explicit long-range electrostatics. PET-MAD's energies favour large dipoles more than r²SCAN's do, so it probably exaggerates differences between layers. The slab's free faces can set its gap. The melt's height is fixed by an assumed volume for each oxide, which the added thickness mostly repeats.", "note": "This is one small glass. Its step scatters from glass to glass by 0.6 to 1.2 V, depending on the layer, so only the mean of many is a prediction. A state's shares are as the DFT code divides it among the atoms, and another division would give other shares.", "zero_of_the_shifts": "The blank only adds HfO₂ to HfO₂, which should shift nothing, yet its vacuum step lies 0.26 ± 0.05 V from that of the stack with no layer, for an unknown cause. So the zero of these shifts is unsure by about that much, and those from the blank were mostly more negative than the measured ones. This layer's mean shift is negative from the blank and positive from the stack with no layer, so the calculation doesn't show which way it moves a threshold.", "threshold_shift_of_all_cells_V": {"mean": -0.101, "standard_error": 0.06, "cells": 127, "mean_from_the_stack_with_no_layer": 0.162}, "r2SCAN": {"vacuum_step_hafnia_less_silica_eV": -2.166, "slab_gap_eV": 3.082, "highest_filled_state_shares": {"Si": 0.0, "O": 0.94, "Hf": 0.06, "Nb": 0.0, "Ti": 0.0}, "lowest_empty_state_shares": {"Si": 0.0, "O": 0.3, "Hf": 0.04, "Nb": 0.44, "Ti": 0.22}, "threshold_shift_V": 0.234, "largest_force_left_eV_per_angstrom": 0.083, "dopants": {"Nb": {"effective_coordination_number": 4.83, "oxygen_bond_angstrom": 1.939, "share_of_its_oxygens_on_Si": 0.14, "share_of_its_oxygens_on_Hf": 0.86}, "Ti": {"effective_coordination_number": 3.93, "oxygen_bond_angstrom": 1.84, "share_of_its_oxygens_on_Si": 0.6, "share_of_its_oxygens_on_Hf": 0.33}}, "Si_O_Si_bridges": 40, "oxygens_on_one_Si": 16, "O_O_bonds": 0}, "structure_from_the_learned_potentials": {"cell_angstrom": [10.5, 10.5, 29.0], "elements": "Si O O O O Si Si O O O Si O Si O O Si Si O Si Si O O O O O O O Si O O Si O O O O O O O Si O Si Si O O Si O Si O O O O Si O O O O Si O O O Si O O Si O O Si O O Si Si Si O Hf Hf O O O O O O O O Hf O Hf O O O O O Hf O Hf O Hf O O O O O Hf Hf O O Hf Hf O O O O O Hf Hf O O O O Hf Hf O O O O Hf Hf O O O O Hf Hf O O Hf Hf O Hf Hf O O O Hf O O O Nb O O O Ti O Nb O Nb Nb O O O O O Ti Ti O O Ti O O O O", "tags": "00000101101101110010101010110010110000110110010101101101111000011010010022122212111111222121212112212111221211122211112212211211122222211221221111111111111111111111111111", "positions_angstrom": [[2.89, 8.423, 5.599], [7.888, 6.806, 5.948], [8.286, 2.009, 6.926], [9.665, 8.575, 5.451], [4.387, 8.602, 5.024], [0.063, 2.21, 9.831], [6.776, 9.222, 8.481], [4.171, 3.45, 9.629], [2.369, 5.127, 10.416], [8.072, 8.752, 7.617], [1.395, 4.773, 16.498], [9.757, 6.459, 10.63], [1.938, 3.24, 6.666], [7.221, 10.479, 9.353], [3.518, 8.288, 18.672], [9.084, 5.212, 9.727], [1.843, 8.073, 8.14], [3.144, 2.26, 6.187], [6.985, 5.452, 11.856], [1.388, 6.0, 6.141], [5.955, 1.85, 10.418], [4.971, 0.527, 5.434], [9.652, 6.895, 13.332], [1.742, 9.541, 5.242], [9.812, 3.704, 9.777], [8.966, 5.626, 8.136], [7.609, 5.037, 10.414], [4.558, 4.542, 13.375], [0.643, 9.047, 7.599], [0.4, 2.81, 6.362], [9.315, 0.191, 11.981], [2.182, 4.626, 5.903], [5.652, 9.677, 11.343], [8.778, 1.095, 16.02], [7.006, 9.18, 5.189], [5.868, 2.868, 5.878], [1.496, 6.551, 7.673], [10.315, 5.756, 5.844], [10.054, 0.841, 14.958], [6.264, 8.034, 9.464], [8.16, 8.385, 6.023], [6.591, 0.406, 10.787], [7.733, 0.498, 11.894], [10.125, 0.452, 5.972], [8.85, 5.644, 6.512], [0.522, 2.042, 15.454], [0.329, 9.528, 6.061], [2.157, 8.039, 9.685], [4.987, 1.571, 7.938], [1.589, 2.528, 10.399], [10.021, 1.133, 10.895], [9.874, 1.693, 6.943], [0.142, 9.844, 15.078], [2.892, 0.398, 14.704], [2.157, 7.042, 5.164], [6.726, 7.084, 11.867], [5.732, 8.065, 11.001], [4.272, 7.441, 11.231], [6.213, 3.88, 17.876], [5.635, 9.435, 7.354], [4.702, 1.822, 6.345], [6.578, 3.609, 8.24], [3.113, 8.473, 7.216], [10.128, 7.488, 11.904], [9.64, 9.082, 11.782], [1.97, 3.516, 8.251], [2.566, 3.672, 9.732], [10.328, 1.296, 8.428], [8.047, 4.34, 6.048], [5.469, 2.653, 9.073], [7.188, 3.207, 6.77], [5.518, 9.542, 5.741], [3.466, 2.149, 22.148], [10.465, 0.679, 23.541], [3.578, 6.553, 15.205], [6.961, 2.149, 22.153], [5.21, 4.636, 23.918], [5.216, 7.077, 23.969], [10.485, 4.834, 15.648], [5.217, 9.886, 23.914], [1.678, 8.818, 20.273], [7.979, 4.951, 13.022], [8.732, 8.827, 20.351], [3.484, 9.959, 19.88], [8.068, 3.962, 15.576], [10.246, 4.86, 19.67], [10.462, 4.677, 21.961], [10.46, 7.4, 22.156], [10.47, 9.928, 21.957], [1.988, 8.987, 16.899], [1.718, 9.883, 23.912], [6.594, 5.242, 16.367], [3.463, 4.677, 21.963], [5.412, 7.688, 18.436], [10.463, 2.151, 22.155], [7.156, 4.726, 19.654], [5.298, 8.849, 20.32], [3.464, 7.398, 22.159], [8.711, 4.636, 23.917], [10.407, 8.991, 18.449], [6.968, 7.396, 22.15], [9.496, 3.145, 16.669], [8.781, 7.665, 18.643], [6.423, 10.434, 14.96], [1.718, 1.825, 23.965], [3.466, 0.679, 23.54], [3.539, 4.893, 19.904], [8.709, 7.081, 23.976], [4.974, 6.65, 16.722], [8.701, 3.584, 20.421], [1.891, 5.99, 19.706], [3.47, 9.923, 21.958], [6.964, 5.93, 23.545], [8.712, 3.266, 22.444], [5.119, 6.055, 19.643], [5.208, 4.995, 14.838], [7.151, 6.413, 18.094], [0.148, 1.458, 18.397], [6.962, 0.681, 23.544], [8.713, 8.516, 22.441], [5.269, 0.825, 20.015], [1.711, 4.633, 23.917], [8.717, 9.889, 23.909], [8.677, 6.135, 20.089], [10.382, 10.348, 19.902], [1.713, 8.514, 22.441], [3.32, 0.96, 18.398], [5.326, 3.471, 20.239], [2.217, 6.135, 16.86], [5.211, 1.829, 23.971], [5.212, 3.268, 22.443], [5.216, 8.514, 22.442], [1.707, 7.075, 23.971], [6.964, 9.926, 21.96], [10.459, 5.929, 23.547], [5.117, 2.243, 18.454], [1.563, 3.47, 20.294], [1.714, 3.267, 22.441], [3.46, 5.928, 23.548], [5.575, 4.659, 12.129], [8.711, 1.829, 23.97], [6.965, 4.674, 21.962], [1.537, 7.65, 18.488], [6.85, 1.042, 18.064], [1.736, 7.38, 14.676], [7.804, 6.516, 15.383], [6.973, 10.382, 19.972], [1.736, 0.822, 20.274], [3.962, 8.569, 14.892], [8.834, 4.212, 18.196], [4.705, 10.246, 15.471], [9.689, 0.873, 13.402], [1.815, 2.16, 18.892], [3.945, 3.027, 13.576], [7.345, 10.222, 16.653], [1.874, 9.128, 15.135], [5.307, 9.566, 17.003], [0.851, 3.859, 17.777], [10.364, 6.453, 18.244], [2.528, 3.922, 15.693], [7.065, 9.061, 18.555], [8.943, 5.606, 14.429], [3.15, 2.29, 15.043], [8.556, 0.796, 20.091], [4.498, 1.757, 16.145], [2.585, 6.85, 11.015], [3.393, 3.466, 18.455], [3.418, 5.705, 13.333], [1.253, 7.492, 12.028], [8.42, 8.802, 16.627]]}, "structure_after_r2SCAN": {"cell_angstrom": [10.5, 10.5, 29.0], "elements": "Si O O O O Si Si O O O Si O Si O O Si Si O Si Si O O O O O O O Si O O Si O O O O O O O Si O Si Si O O Si O Si O O O O Si O O O O Si O O O Si O O Si O O Si O O Si Si Si O Hf Hf O O O O O O O O Hf O Hf O O O O O Hf O Hf O Hf O O O O O Hf Hf O O Hf Hf O O O O O Hf Hf O O O O Hf Hf O O O O Hf Hf O O O O Hf Hf O O Hf Hf O Hf Hf O O O Hf O O O Nb O O O Ti O Nb O Nb Nb O O O O O Ti Ti O O Ti O O O O", "tags": "00000101101101110010101010110010110000110110010101101101111000011010010022122212111111222121212112212111221211122211112212211211122222211221221111111111111111111111111111", "positions_angstrom": [[2.89, 8.423, 5.599], [7.888, 6.806, 5.948], [8.286, 2.009, 6.926], [9.665, 8.575, 5.451], [4.387, 8.602, 5.024], [0.077, 2.222, 9.818], [6.776, 9.222, 8.481], [4.175, 3.466, 9.619], [2.367, 5.141, 10.4], [8.072, 8.752, 7.617], [1.457, 4.76, 16.409], [9.794, 6.474, 10.596], [1.938, 3.24, 6.666], [7.214, 10.483, 9.35], [3.569, 8.307, 18.606], [9.111, 5.22, 9.711], [1.843, 8.073, 8.14], [3.144, 2.26, 6.187], [7.024, 5.476, 11.825], [1.388, 6.0, 6.141], [5.944, 1.859, 10.416], [4.971, 0.527, 5.434], [9.68, 6.93, 13.281], [1.742, 9.541, 5.242], [9.833, 3.718, 9.77], [8.966, 5.626, 8.136], [7.635, 5.066, 10.386], [4.616, 4.531, 13.32], [0.643, 9.047, 7.599], [0.4, 2.81, 6.362], [9.315, 0.199, 11.944], [2.182, 4.626, 5.903], [5.654, 9.687, 11.348], [8.804, 1.098, 15.96], [7.006, 9.18, 5.189], [5.868, 2.868, 5.878], [1.496, 6.551, 7.673], [10.315, 5.756, 5.844], [10.085, 0.841, 14.913], [6.255, 8.04, 9.469], [8.16, 8.385, 6.023], [6.584, 0.416, 10.779], [7.738, 0.512, 11.874], [10.125, 0.452, 5.972], [8.85, 5.644, 6.512], [0.533, 2.058, 15.393], [0.329, 9.528, 6.061], [2.177, 8.062, 9.68], [4.987, 1.571, 7.938], [1.601, 2.537, 10.402], [10.03, 1.154, 10.883], [9.874, 1.693, 6.943], [0.199, 9.856, 15.043], [2.969, 0.403, 14.635], [2.157, 7.042, 5.164], [6.748, 7.104, 11.868], [5.738, 8.076, 11.007], [4.28, 7.456, 11.264], [6.267, 3.894, 17.787], [5.635, 9.435, 7.354], [4.702, 1.822, 6.345], [6.578, 3.609, 8.24], [3.113, 8.473, 7.216], [10.156, 7.517, 11.852], [9.651, 9.098, 11.72], [1.97, 3.516, 8.251], [2.572, 3.68, 9.726], [10.328, 1.296, 8.428], [8.047, 4.34, 6.048], [5.467, 2.659, 9.066], [7.188, 3.207, 6.77], [5.518, 9.542, 5.741], [3.515, 2.212, 22.051], [10.515, 0.742, 23.444], [3.629, 6.555, 15.126], [7.011, 2.212, 22.056], [5.26, 4.699, 23.821], [5.266, 7.14, 23.872], [10.548, 4.832, 15.565], [5.267, 9.949, 23.817], [1.713, 8.874, 20.166], [8.028, 4.96, 12.975], [8.777, 8.874, 20.249], [3.539, 9.998, 19.781], [8.106, 3.961, 15.498], [10.299, 4.896, 19.566], [10.512, 4.74, 21.864], [10.509, 7.463, 22.059], [10.52, 9.991, 21.86], [2.075, 8.983, 16.789], [1.768, 9.946, 23.815], [6.657, 5.257, 16.28], [3.512, 4.74, 21.865], [5.458, 7.707, 18.337], [10.513, 2.214, 22.058], [7.21, 4.763, 19.553], [5.36, 8.893, 20.224], [3.513, 7.461, 22.061], [8.761, 4.699, 23.819], [10.455, 9.02, 18.343], [7.017, 7.459, 22.052], [9.53, 3.156, 16.585], [8.835, 7.687, 18.544], [6.466, 10.424, 14.846], [1.767, 1.888, 23.867], [3.516, 0.742, 23.442], [3.584, 4.911, 19.802], [8.759, 7.144, 23.879], [5.031, 6.67, 16.634], [8.754, 3.628, 20.32], [1.953, 6.026, 19.607], [3.519, 9.986, 21.86], [7.013, 5.993, 23.448], [8.761, 3.329, 22.346], [5.158, 6.082, 19.546], [5.278, 4.991, 14.77], [7.2, 6.43, 18.012], [0.197, 1.47, 18.303], [7.012, 0.744, 23.446], [8.763, 8.579, 22.344], [5.32, 0.861, 19.925], [1.761, 4.696, 23.82], [8.767, 9.952, 23.812], [8.736, 6.18, 19.993], [10.439, 10.378, 19.798], [1.762, 8.577, 22.343], [3.357, 0.971, 18.298], [5.372, 3.509, 20.146], [2.276, 6.119, 16.78], [5.261, 1.892, 23.874], [5.262, 3.332, 22.346], [5.266, 8.577, 22.345], [1.757, 7.138, 23.873], [7.014, 9.989, 21.863], [10.508, 5.992, 23.449], [5.169, 2.267, 18.352], [1.634, 3.508, 20.199], [1.764, 3.33, 22.344], [3.51, 5.991, 23.451], [5.622, 4.673, 12.074], [8.761, 1.892, 23.873], [7.014, 4.737, 21.864], [1.591, 7.681, 18.382], [6.894, 1.05, 17.976], [1.79, 7.375, 14.614], [7.887, 6.525, 15.329], [7.03, 10.415, 19.867], [1.791, 0.87, 20.194], [4.025, 8.555, 14.763], [8.887, 4.259, 18.099], [4.754, 10.22, 15.355], [9.698, 0.861, 13.367], [1.866, 2.185, 18.797], [4.043, 3.002, 13.5], [7.366, 10.227, 16.554], [1.925, 9.129, 15.024], [5.335, 9.573, 16.91], [0.908, 3.869, 17.698], [10.419, 6.481, 18.15], [2.589, 3.898, 15.615], [7.115, 9.08, 18.455], [9.018, 5.616, 14.361], [3.245, 2.283, 14.965], [8.606, 0.838, 20.0], [4.583, 1.768, 16.074], [2.598, 6.863, 10.988], [3.446, 3.481, 18.353], [3.447, 5.661, 13.29], [1.276, 7.525, 12.011], [8.441, 8.817, 16.51]]}, "run_times": ["melt and quench of 2 cells with the learned potential PET-MAD, 64 runs (170 atoms): 3,146 to 6,176 s each on 4 vCPUs (AMD EPYC, Intel Xeon).", "r²SCAN relaxation, 128 runs (170 atoms): 121 to 944 s each on 16 vCPUs (AMD EPYC, Intel Xeon).", "HSE06 single point, 4 runs (170 atoms): 525 to 1,645 s each on 16 vCPUs (AMD EPYC, Intel Xeon)."]}